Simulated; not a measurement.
{"formula": "NbSe2", "space_group": "P-6m2", "property": "surface energy and work function", "of": {"face": "(0 0 0 1)", "terminations": ["Se, with Nb at 1.67 Å, Se at 3.33 Å, Se at 6.40 Å, Nb at 8.07 Å, Se at 9.74 Å and Se at 12.86 Å beneath it as cut", "Se, with Nb at 1.66 Å, Se at 3.33 Å, Se at 6.45 Å, Nb at 8.12 Å, Se at 9.79 Å and Se at 12.91 Å beneath it as cut"]}, "method": {"name": "r²SCAN+rVV10 on a slab", "program": "dft", "known_error": "In our r²SCAN tests on four faces of Fe and Ni, work functions were 0.25 to 1.0 eV too low, and Fe's mean surface energy matched measurement; other magnets' are untested."}, "notes": ["The slab was started in the crystal's magnetic order, and no other was tried at the face.", "The surface stress is rough: in our test on one face of a metal, it went from 0.8 to 1.9 N/m with the mesh and the thickness.", "Layers, chains or molecules can stay where the learned potential left them, with forces under the limit, so the outer atoms' moves are unsure.", "The moments are sizes, for each element's outermost atoms, however deep those lie. Each is within a sphere whose radius is about 0.4 of its atom's shortest bond, so a change in that bond at the face changes the value by that alone.", "The cut breaks no bond between nearest neighbours.", "The slab's two sides differ, so its energy and stress are their means, and any pair of numbers is in the order of the terminations.", "The slab is bare and stoichiometric. A learned potential (PET-OMat) chose its cut and starting positions, from which r²SCAN+rVV10 relaxed it, with its middle held. A reconstruction may have been missed, and no other thickness was tried.", "The remaining notes are on the crystal's structure and ground state.", "r²SCAN+rVV10 can give a metal moments that are too large, or that the real one lacks, and can choose the wrong order."], "caution": "The crystal's structure or ground state is in some doubt; see the notes after the results.", "values": {"mean_surface_energy_J_per_m2": 0.19, "cleavage_energy_meV_per_A2": 23.9, "work_function_eV": [5.64, 5.61], "mean_tensile_surface_stress_averaged_over_directions_N_per_m": 0.1, "outer_atoms_move_out_from_slab_middle_A": [{"Se": 0.01}, {"Se": 0.01}], "moment_within_spheres_of_topmost_atoms_μB": [{"Nb": 0.54}, {"Nb": 0.55}], "their_moment_within_spheres_in_the_crystal_μB": [{"Nb": 0.52}, {"Nb": 0.53}]}, "measured": ["Measured on NbSe2 (P63/mmc): work function 5.9 eV."], "structure": {"cell": {"a": 3.474, "c": 25.723}, "sites": [["Nb", "1a", 0, 0, 0], ["Nb", "1d", "1/3", "2/3", 0.5], ["Nb", "2g", 0, 0, 0.2488], ["Se", "2g", 0, 0, 0.4351], ["Se", "2h", "1/3", "2/3", 0.0648], ["Se", "2i", "2/3", "1/3", 0.1842], ["Se", "2i", "2/3", "1/3", 0.3138]], "relaxed_in": "r²SCAN+rVV10", "starting_structure": "a measured one from the Crystallography Open Database", "slab": {"atoms": 12, "thickness_A": 25.7, "surface_cell": {"a": 3.47, "b": 3.47, "gamma": 120.0}}}, "ground_state": {"method": "r²SCAN+rVV10", "program": "dft", "energy_above_hull_meV_per_atom": 0, "magnetic_order": "ferromagnetic", "kind_of_order_is_decided_in_this_method": false}, "notes_on_the_results": {"notes": ["Another cut of this face gives 0.19 J/m², as the mean of its two sides.", "The remaining notes are on the crystal's structure and ground state.", "The magnetic order is undecided, since the lowest states are too close to rank with confidence."]}, "run_times": {"this_property": ["The learned potential PET-OMat, first guess at the structure, which DFT may not use (12 atoms): 13 s on 4 vCPUs (AMD EPYC).", "The learned potential PET-OMat, screening and relaxations of candidate slabs (at most 96 atoms, 12 faces): 3.1 min on 16 vCPUs (AMD EPYC).", "r²SCAN+rVV10 relaxation in a fixed cell, 2 runs (12 atoms, 121 k-points, spin-polarised, cell with vacuum): 21 s (3 steps) and 29 s (4 steps) on 16 vCPUs (AMD EPYC).", "r²SCAN+rVV10 single point, 3 runs (12 atoms, spin-polarised): from 25 s (256 k-points, cell with vacuum) to 29 s (768 k-points) on 16 vCPUs (AMD EPYC), summing to 80 s.", "Together these used 85 vCPU-minutes.", "These runs were for 2 cuts of its faces together."]}}